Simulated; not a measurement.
{"formula": "SrFe2OS2", "space_group": "Pmmn", "property": "band gap", "method": {"name": "HSE06, without phonons or spin–orbit coupling", "program": "dft", "known_error": "In our tests on 44 magnetic insulators of 3d metals, HSE06 missed the measured gap, mostly an edge of absorption, by 0.7 eV on average, and was usually too wide."}, "notes": ["Whether the gap is direct is judged in the zone of the magnetic cell, which is twice as large as the crystal's primitive cell and folds its bands.", "HSE06 can hold up moments and open a false gap in a compound that is really a metal, as many with one d electron or a mixed valence are.", "Excitations within a partly filled d shell can absorb light far below this gap.", "The remaining notes are on the crystal's structure and ground state.", "r²SCAN can choose the wrong magnetic order, or give one to a crystal that really has none."], "caution": "The crystal's structure or ground state is in some doubt; see the notes after the results.", "values": {"band_gap_eV": 2.5, "gap_type": "indirect, but nearly direct", "least_direct_gap_eV": 2.52}, "structure": {"origin_choice": 2, "cell": {"a": 3.857, "b": 9.212, "c": 6.323}, "sites": [["Sr", "2a", 0.25, 0.25, 0.0017], ["Fe", "4e", 0.25, 0.5704, 0.3847], ["O", "2b", 0.25, 0.75, 0.2462], ["S", "4e", 0.25, 0.5481, 0.7469]], "relaxed_in": "r²SCAN", "starting_structure": "a calculated one from the Materials Project"}, "ground_state": {"method": "r²SCAN", "program": "dft", "energy_above_hull_meV_per_atom": 0, "band_gap_eV": 0.49, "magnetic_order": "antiferromagnetic"}, "notes_on_the_results": {"notes": ["The remaining notes are on the crystal's structure and ground state.", "In its magnetic order, a distortion strains the crystal by up to 1.0% and shifts atoms by up to 0.05 Å, which is averaged out in the structure that is given."]}, "run_times": {"this_property": ["HSE06 single point with band energies (24 atoms, 20 k-points, bands at 6 k-points, spin-polarised): 75 s on 16 vCPUs (AMD EPYC)."]}}